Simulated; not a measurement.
{"formula": "Ca2Ni6P5", "space_group": "I4/mmm", "property": "electron–phonon coupling and superconductivity", "method": {"name": "Harmonic phonons and their coupling to the electrons by linear response in r²SCAN, without spin–orbit coupling, and then the isotropic Eliashberg equations, with an assumed μ* of 0.13, the conventional value (arXiv:cond-mat/9604124), which we take at the phonons' root mean square energy", "program": "dft", "known_error": "In our tests on 39 superconductors it gave 0.3 to 5.5 times the measured transition temperature, and typically 1.3 times, on 20 its λ was typically 1.5 times the value inferred from experiment, and a few metals that hardly superconduct, or don't, got transitions of up to 12 K."}, "notes": ["The mesh of phonons stands for a supercell 12 Å wide. The electrons' smearing of 0.4 eV, with which the phonons were calculated, can hide a weak charge-density wave. For the sums over the Fermi surface, the phonons and their coupling were interpolated onto a much denser mesh.", "Spin fluctuations are left out, and if they are strong here they would lower the transition, or remove it.", "In our test, V and two compounds of Ni got three to five times their measured transitions, and other crystals that are rich in V, Cr or Ni may too.", "A transition temperature of zero means that none was found down to 0.1 K.", "Our own script gets the gap at 0 K, which is Δ and not 2Δ, from the isotropic transition by Mitrović's fit, the coherence length from that gap, and the penetration depth from λ and the plasma energy, as means over directions for a crystal without defects."], "caution": "Some of these results are doubtful; see the notes after them.", "structure": {"cell": {"a": 3.846, "c": 23.719}, "sites": [["Ca", "4e", 0, 0, 0.1519], ["Ni", "4d", 0, 0.5, 0.25], ["Ni", "8g", 0, 0.5, 0.0533], ["P", "2a", 0, 0, 0], ["P", "4e", 0, 0, 0.3002], ["P", "4e", 0, 0, 0.3978]], "relaxed_in": "r²SCAN", "starting_structure": "a calculated one, made by putting other elements into a structure from the Materials Project or the Crystallography Open Database and relaxing it with the learned potential PET-OMat"}, "values": {"electron_phonon_coupling_lambda": 0.35, "lambda_by_the_element_that_moves": {"Ca": 0.02, "Ni": 0.21, "P": 0.11}, "three_lowest_branches_share_of_lambda_percent": 21, "most_strongly_coupled_share_of_the_zone_that_gives_half_of_lambda_percent": 41, "superconducting_temperature_K": 0.1, "superconducting_temperature_at_other_mu_star_K": {"0.10": 0.35, "0.16": 0}, "superconducting_temperature_anisotropic_K": 0.19, "superconducting_temperature_by_mcmillans_formula_K": 0.12, "superconducting_temperature_by_allen_and_dynes_formula_K": 0.12, "superconducting_gap_meV": 0.016, "london_penetration_depth_nm": 56, "coherence_length_nm": 3900, "sommerfeld_coefficient_with_phonon_enhancement_mJ_per_K2_per_mol_of_formula_units": 22, "states_of_both_spins_at_fermi_level_per_eV_per_atom": 0.54, "plasma_energy_eV": 4.1, "root_mean_square_fermi_speed_1e6_m_per_s": 0.4, "coupling_weighted_logarithmic_mean_phonon_energy_meV": 21, "coupling_weighted_root_mean_square_phonon_energy_meV": 26, "lambda_times_mean_square_phonon_energy_meV2": 230, "phonon_energy_below_which_half_of_lambda_lies_meV": 19, "highest_phonon_energy_meV": 46}, "ground_state": {"method": "r²SCAN", "program": "dft", "energy_above_hull_meV_per_atom": 16, "magnetic_order": "none"}, "notes_on_the_results": {"notes": ["The anisotropic transition temperature is from equations that let the gap vary over the Fermi surface, and follow the density of states away from the Fermi level. At a quarter of that temperature, the middle 90% of the states at the Fermi level have gaps of 0.012 to 0.040 meV, a spread of 119% of their mean. With a transition under 1 K, that spread is unsure, and isn't among the values.", "With an eighth of the points on the mesh for the Fermi surface, λ comes out within 1%, and the transition within 0.1 K. The full mesh's density of states is within 3% of the converged one. The phonons' own mesh wasn't refined. The phonons were calculated directly at none of the wavevectors that would double the primitive cell, so an instability there could be missed."]}, "run_times": {"this_property": ["r²SCAN single point, 2 runs (13 atoms): 8 s (49 k-points) and 30 s (675 k-points) on 4 vCPUs (Intel Xeon).", "r²SCAN relaxation (13 atoms, 200 k-points, 3 steps): 4 s on 16 vCPUs (AMD EPYC).", "r²SCAN DFPT electron–phonon coupling with its ground state, Boltzmann resistivity and Eliashberg equations (13 atoms, 243 k-points, 9-point q-mesh, 4,608-point fine k- and q-mesh): 51 min on 60 vCPUs (Intel Xeon).", "Together these used 51 vCPU-hours."]}}